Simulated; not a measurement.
{"formula": "Mg2Ni5ZnB2", "space_group": "P4/mbm", "property": "orbital make-up of the electronic states", "method": {"name": "r²SCAN, with Löwdin's projections of the states", "program": "our DFT code", "known_error": "In our tests on 61 crystals, our DFT code and VASP agreed within 0.05 eV on a centre and 1 point on a share nine times in ten, but another choice of orbitals often changes a share by 10 to 60% of itself, and typically moves a centre by 0.1 eV, or by 0.3 for an early metal's d and 0.7 for a metal's p."}, "notes": ["Our DFT code projects the states on free atoms' orbitals, made orthogonal by Löwdin's method, and our own script averages over energy, so counts and shares are approximate.", "A shell's centre is the mean energy of the middle 80% of its filled states, over all its element's atoms, and its marks are the means around their 10% and 90% points. Its count includes its share of the bonds, so a formally empty shell has one too.", "In our tests against measurement (in arXiv:1505.05245 and arXiv:2007.11150), r²SCAN put the d states of Zn and Cd 1.6 to 3.2 eV too high.", "Energies are from the Fermi level, and states are counted down to −12 eV, or −17 for Zn 3d and B 2p. A shell may have gaps between its marks, so its centre is a mean and needn't be a level. Weight in a distant band can pull a mark far out, and the centre too.", "Densities of states are of both spins, and are converged to about 5%, except beside narrow peaks and in dips. Those at the Fermi level are averaged over about 0.1 eV, so beside a steep edge they take in its tail.", "The rest of the states lies in shells that aren't named, such as most elements' outer s, or in no orbital, as between the atoms. Most metals' empty p shells aren't projected on, so their neighbours' counts and shares take in part of that weight."], "values": {"filled_shells": {"Ni 3d": {"electrons_per_atom": 8.9, "centre_eV": -2.45, "lower_mark_eV": -4.5, "upper_mark_eV": -1.3}, "Zn 3d": {"electrons_per_atom": 9.9, "centre_eV": -7.45, "lower_mark_eV": -7.7, "upper_mark_eV": -7.0}, "B 2p": {"electrons_per_atom": 2.9, "centre_eV": -4.66, "lower_mark_eV": -7.2, "upper_mark_eV": -1.6}}, "states_at_the_fermi_level_per_eV_per_atom": 0.42, "mean_states_per_eV_per_atom_in_ranges_from_the_fermi_level": {"−1.5 to 0 eV": 0.5, "−0.3 to 0 eV": 0.34, "0 to 0.3 eV": 0.55, "0 to 1.5 eV": 0.34}, "shares_at_the_fermi_level_percent": {"Ni 3d": 60, "B 2p": 13, "the rest": 27}, "states_at_the_fermi_level_per_eV_per_atom_of_its_element": {"Ni 3d": 0.5, "Zn 3d": 0.008, "B 2p": 0.27}}, "structure": {"cell": {"a": 8.625, "c": 2.913}, "sites": [["Mg", "4g", 0.1763, 0.6763, 0], ["Ni", "2c", 0, 0.5, 0.5], ["Ni", "8j", 0.0701, 0.2226, 0.5], ["Zn", "2a", 0, 0, 0], ["B", "4g", 0.3782, 0.8782, 0]], "relaxed_in": "r²SCAN", "starting_structure": "a calculated one from the Alexandria database"}, "ground_state": {"method": "r²SCAN", "program": "our DFT code", "energy_above_hull_meV_per_atom": 0, "magnetic_order": "none"}, "notes_on_the_results": {"notes": ["Within 1.5 eV of the Fermi level the density of states, per eV and atom and averaged over about 0.1 eV, is highest (1.73) at the lower end of that range. Within 1.5 eV of the Fermi level it is lowest (0.21) at the upper end of that range."]}, "run_times": {"this_property": ["Our DFT code, r²SCAN single point with density of states (20 atoms, 192 k-points, 1,408-point k-mesh for the density of states): 33 s on 16 vCPUs (AMD EPYC)."]}}